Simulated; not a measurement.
{"title": "On β-ZrF₄(100) with one added ZrF₄ unit, one Zr atom takes 3 OH in exchange for the surface's halide", "sort": "ligand exchange", "process": "A model of a step in thermal atomic layer etching. Materials and reagents are varied systematically, so this pair needn't be a known or workable etch.", "surface": "β-ZrF₄(100) with one added ZrF₄ unit. The reacting atom is the added Zr. As prepared it has 6 F as neighbours, of which 2 F are terminal. But the starting surface here is a rebuilt form that a search found, 0.06 eV below the prepared one in r²SCAN+rVV10, in which the Zr atom has 6 F as neighbours.", "notation": "Each energy is that of its equation's right side less the left, so it's negative where energy is released. What isn't in square brackets is a gas.", "series": [{"series": "On fluorides and fluorinated surfaces, a metal atom takes 3 OH in exchange for the surface's halide", "what_changes": "the surface", "here": "β-ZrF₄(100) with one added ZrF₄ unit"}, {"series": "On β-ZrF₄(100) with one added ZrF₄ unit, one Zr atom takes 3 of an anionic ligand in exchange for the surface's halide", "what_changes": "the ligand", "here": "OH"}, {"series": "On β-ZrF₄(100) with one added ZrF₄ unit, one Zr atom takes one OH after another", "what_changes": "their number", "here": 3}], "method": {"slab": "The slab was cut from the crystal, at r²SCAN+rVV10's lattice, as a stoichiometric and nonpolar one whose ending the learned potential PET-MAD chose. Both its sides were relaxed in r²SCAN+rVV10 before its lowest atoms were held. One formula unit was then put on top, in the lowest place that the potential found, as a model of a rough surface. A search with that potential then led to a lower form of its top, which DFT confirmed and relaxed. For this record DFT relaxed all but the 54 held atoms of the slab's 165 (Zr₃₃F₁₃₂), in a periodic cell of 12.59 by 12.59 Å at 75° (1.54 nm²) that is 35 Å high.", "dft": "Plane-wave PAW DFT in our DFT code, with a cutoff of 570 eV (around which the plane waves fade out), the Γ point alone, Gaussian smearing of 0.02 eV and a dipole correction. Each gas is one molecule in a box, at the same cutoff. Structures were converged on r²SCAN+rVV10's own forces, to 0.03 eV/Å unless a doubt says otherwise, by our optimiser, in which a learned potential only chooses the next point. Each energy is then a single point with a search for lower electronic states, magnetic ones included. The values in HSE06-D3(BJ), rev-vdW-DF2, RPBE and ωB97M-V are such single points on r²SCAN+rVV10's structures, and not those methods' own minima or saddles. RPBE has no dispersion term, so can put a state that dispersion binds, as it does a large adsorbed molecule, far too high.", "search": "Each changed surface was searched with the potential PET-MAD-S 1.6, learned from r²SCAN without spin, with D3(BJ) added, in 432 to 480 relaxations from random starts, short hot dynamics, ligands placed anew and hops of anions. Only forms in which every ligand is whole and bonded to the reacting atom, and no other metal atom has moved by over 1.6 Å, were counted. Those counts include a deeper search, from new starts and with more moves of anions, for the surface with 2 OH on its Zr atom and 2 F fewer, the surface with 3 OH on its Zr atom and 3 F fewer and the surface without its Zr atom and 4 F. The vacancy was also searched without the limit on moves, which gained 0.1 eV at most. More starts were then made from these states' forms and their relatives' (with other ligands, or more or fewer, on this slab or a like one), and most were first relaxed and ranked with a second learned potential. Such a start led DFT to the given form of [the starting surface], [the surface with 2 OH on its Zr atom and 2 F fewer] and [the surface with 3 OH on its Zr atom and 3 F fewer]. This record's counts and times leave out that ranking, and the starts that weren't kept. Molecules' shapes and spins were searched with the learned potential OrbMol-v2. DFT relaxed the lowest one or few of each, and its own lowest is given. A lower form may exist.", "crystal": "The bulk crystal is ZrF₄ in the space group C2/c, relaxed in r²SCAN+rVV10, with a 3×3×4 mesh of k-points."}, "known_errors": ["This sort missed our check against the temperatures at which chlorosilanes and TiCl₄ begin to etch fluoride powders, which tests only an order. Over 17 cases, the energy of an atom's whole removal from one flat face in r²SCAN+rVV10 put 28 of 38 like pairs (74%) in the measured order, where the mark was 75% and chance gives 50%. Those cases rest on seven slabs, and no other ligand or sort of surface was tested.", "A search with twice the effort and another seed led DFT to a form of one of the changed surfaces over 0.1 eV lower in 11 of 46 repeated cases (by up to 1.33 eV). Those repeats were made without any deeper search. On halides, slabs with 1.5 to 2.1 times the atoms changed 12 cases' energies by 0.076 eV on average (2.1% of their mean size), and by at most 0.22. VASP, on the same structures and where it found the same total moments, changed 26 cases' energies by 0.035 eV on average (1.3% of their mean size), and by at most 0.18. A finer k-mesh changed 24 cases' energies by 0.007 eV on average (0.2% of their mean size), and by at most 0.08.", "With two or more ligands on the atom, one search alone can miss a far lower form. ", "Molecules and crystals passed our check of the changes between like cases, against measured or tabulated enthalpies, which include the vibrations that these energies lack. r²SCAN+rVV10's mean errors, with their shares of the enthalpies' mean size, were 0.17 eV (5%) for 19 sublimations of halides, 0.10 eV (9%) for 13 gaseous dimers and adducts, 0.31 eV (33%) for 9 gas reactions that each exchange two to four F for Cl (half of it from InF₃ alone) and 0.33 eV (35%) for 4 reactions that form gaseous acetylacetonates. In the first two groups its values mostly lie above the enthalpies. On r²SCAN+rVV10's structures the four shares were 4, 8, 50 and 52% in HSE06-D3(BJ); 11, 10, 39 and 46% in rev-vdW-DF2; 43, 42, 41 and 53% in RPBE; 4, 5, 35 and 24% in ωB97M-V.", "Energies are electronic ones, extrapolated to no smearing, with no zero-point, thermal or entropy terms and no spin–orbit coupling. They hold for this slab and coverage, and the slab's size wasn't varied for this case.", "These are differences between minima. No barrier was calculated, nor any decomposition of the ligands, and each gas is the one written molecule, though some would condense or form larger ones."], "values": [{"quantity": "energy to take up the last ligand from its acid", "definition": "[the surface with 2 OH on its Zr atom and 2 F fewer] + H₂O → [the surface with 3 OH on its Zr atom and 3 F fewer] + HF", "eV": {"r²SCAN+rVV10": 0.36, "HSE06-D3(BJ)": 0.3, "rev-vdW-DF2": 0.34, "RPBE": 0.5, "ωB97M-V": 0.35}, "agreement": "The 4 methods with dispersion agree on the sign, and span 0.06 eV, or 17% of r²SCAN+rVV10's value. RPBE, without dispersion, has the same sign as r²SCAN+rVV10."}, {"quantity": "energy for the atom to leave with its ligands", "definition": "[the surface with 3 OH on its Zr atom and 3 F fewer] → [the surface without its Zr atom and 4 F] + ZrF(OH)₃", "eV": {"r²SCAN+rVV10": 3.09, "HSE06-D3(BJ)": 2.51, "rev-vdW-DF2": 2.19, "RPBE": -0.2, "ωB97M-V": 3.06}, "agreement": "The 4 methods with dispersion agree on the sign, and span 0.90 eV, or 29% of r²SCAN+rVV10's value. RPBE, without dispersion, has the opposite sign to r²SCAN+rVV10."}, {"quantity": "energy for the atom to leave as its plain halide", "definition": "[the starting surface] → [the surface without its Zr atom and 4 F] + ZrF₄", "eV": {"r²SCAN+rVV10": 2.1, "HSE06-D3(BJ)": 1.54, "rev-vdW-DF2": 1.21, "RPBE": -0.87, "ωB97M-V": 2.12}, "agreement": "The 4 methods with dispersion agree on the sign, and span 0.91 eV, or 43% of r²SCAN+rVV10's value. RPBE, without dispersion, has the opposite sign to r²SCAN+rVV10."}, {"quantity": "energy of the whole removal from this site", "definition": "[the starting surface] + 3 H₂O → [the surface without its Zr atom and 4 F] + ZrF(OH)₃ + 3 HF", "eV": {"r²SCAN+rVV10": 3.81, "HSE06-D3(BJ)": 3.13, "rev-vdW-DF2": 2.86, "RPBE": 0.93, "ωB97M-V": 3.71}, "agreement": "The 4 methods with dispersion agree on the sign, and span 0.95 eV, or 25% of r²SCAN+rVV10's value. RPBE, without dispersion, has the same sign as r²SCAN+rVV10."}, {"quantity": "energy of the whole removal from the bulk crystal", "definition": "[one Zr atom's share of the bulk crystal] + 3 H₂O → ZrF(OH)₃ + 3 HF", "eV": {"r²SCAN+rVV10": 4.3, "HSE06-D3(BJ)": 3.88, "rev-vdW-DF2": 3.54, "RPBE": 2.18, "ωB97M-V": 4.21}, "agreement": "The 4 methods with dispersion agree on the sign, and span 0.76 eV, or 18% of r²SCAN+rVV10's value. RPBE, without dispersion, has the same sign as r²SCAN+rVV10."}], "notes": ["HSE06-D3(BJ), rev-vdW-DF2 and above all RPBE put the prepared surface below the rebuilt one, which shifts their values wherever only one side is rebuilt.", "With 2 OH, 1 of the surface's own F has gone to a new site, and that state's energy includes this, on which the methods can differ much.", "With 3 OH, 1 of the surface's own F has gone to a new site, and that state's energy includes this, on which the methods can differ much."], "states": {"about": "All of these are r²SCAN+rVV10's, unless a key names another method. An atom's number is its place in the cell, and a bonded neighbour is any atom within about 1.3 times the sum of the covalent radii. A slab's gap and edges are those of the whole thin slab at its k-points, surface states and underside included, so they aren't the material's own. Where a molecule has no bound empty level, its LUMO is a state of its box. The dipole is the whole cell's, and is positive where its positive end is on top. Numbers differ from state to state. Positions are those of the reacting atom, its ligands and their bonded neighbours, or of the atoms around a vacancy, with the vacuum along +z.", "each": [{"state": "the starting surface", "formula": "Zr₃₃F₁₃₂", "other_starts_relaxed_by_dft_lie_higher_by_eV": [0.06], "bonded_neighbours_Å": {"Zr161": "F164 1.88, F146 2.00, F165 2.04, F162 2.07, F141 2.07, F163 2.08"}, "bonds_that_tie_it_to_the_surface_Å": {"Zr161": [2.0, 2.04, 2.07, 2.07, 2.08]}, "bader_charges_e": {"Zr161": 2.88}, "gap_eV": {"r²SCAN+rVV10": 5.35, "HSE06-D3(BJ)": 6.89}, "band_edges_from_the_vacuum_eV": {"r²SCAN+rVV10": {"highest_filled": -10.2, "lowest_empty": -4.84}, "HSE06-D3(BJ)": {"highest_filled": -11.37, "lowest_empty": -4.48}}, "dipole_e_Å": 0.36, "positions_Å": "F141 9.02 8.54 17.37; F146 10.94 7.50 18.76; Zr161 9.47 8.69 19.39; F162 7.69 9.72 19.18; F163 10.50 10.39 18.79; F164 9.75 8.88 21.24; F165 8.31 7.00 19.41"}, {"state": "the surface with 2 OH on its Zr atom and 2 F fewer", "formula": "Zr₃₃H₂O₂F₁₃₀", "other_starts_relaxed_by_dft_lie_higher_by_eV": [0.12, 0.2, 0.4, 0.46], "bonded_neighbours_Å": {"Zr160": "F163 1.89, F162 2.00, F146 2.11, F141 2.12, O166 2.07, O164 2.17"}, "bonds_that_tie_it_to_the_surface_Å": {"Zr160": [2.0, 2.11, 2.12]}, "ligands'_bonds_to_metal_atoms_Å": ["OH: O164–Zr26 2.17, O164–Zr160 2.17", "OH: O166–Zr30 2.21, O166–Zr160 2.07"], "rise_from_its_starting_place_Å": 0.01, "bader_charges_e": {"Zr160": 2.84, "O164": -1.28, "O166": -1.26, "sum over the ligands": -1.28}, "gap_eV": {"r²SCAN+rVV10": 5.3, "HSE06-D3(BJ)": 6.66}, "dipole_e_Å": 0.68}, {"state": "the surface with 3 OH on its Zr atom and 3 F fewer", "formula": "Zr₃₃H₃O₃F₁₂₉", "other_starts_relaxed_by_dft_lie_higher_by_eV": [0.04, 0.06, 0.15, 0.3], "bonded_neighbours_Å": {"Zr160": "F162 1.89, F146 2.11, F141 2.14, O167 2.05, O163 2.10, O165 2.16"}, "bonds_that_tie_it_to_the_surface_Å": {"Zr160": [2.11, 2.14]}, "ligands'_bonds_to_metal_atoms_Å": ["OH: O163–Zr30 2.20, O163–Zr160 2.10", "OH: O165–Zr26 2.16, O165–Zr160 2.16", "OH: O167–Zr23 2.22, O167–Zr160 2.05"], "rise_from_its_starting_place_Å": -0.07, "bader_charges_e": {"Zr160": 2.82, "O163": -1.26, "O165": -1.29, "O167": -1.26, "sum over the ligands": -1.91}, "gap_eV": {"r²SCAN+rVV10": 5.04, "HSE06-D3(BJ)": 6.41}, "band_edges_from_the_vacuum_eV": {"r²SCAN+rVV10": {"highest_filled": -9.37, "lowest_empty": -4.33}, "HSE06-D3(BJ)": {"highest_filled": -10.37, "lowest_empty": -3.96}}, "dipole_e_Å": 0.79, "positions_Å": "Zr23 11.22 11.22 17.16; Zr26 12.42 7.19 16.95; Zr30 7.39 5.90 17.78; F141 7.83 9.55 18.96; F146 8.95 7.70 17.43; Zr160 9.59 8.39 19.32; F162 9.75 8.44 21.20; O163 8.26 6.79 19.59; H164 7.94 6.43 20.42; O165 11.35 7.25 18.82; H166 11.37 6.35 19.23; O167 10.42 10.23 18.99; H168 10.48 10.93 19.65"}, {"state": "H₂O", "formula": "H₂O", "bonded_neighbours_Å": {"H1": "O2 0.96"}, "bader_charges_e": {"H1": 0.57, "O2": -1.14}}, {"state": "HF", "formula": "HF", "bonded_neighbours_Å": {"H1": "F2 0.92"}, "bader_charges_e": {"H1": 0.72, "F2": -0.72}}, {"state": "the surface without its Zr atom and 4 F", "formula": "Zr₃₂F₁₂₈", "other_starts_relaxed_by_dft_lie_higher_by_eV": [0.28], "bonded_neighbours_Å": {"F141": "Zr21 1.88", "F160": "Zr23 1.87", "Zr21": "F141 1.88, F142 1.91, F114 2.12, F111 2.14, F127 2.17, F110 2.21, F128 2.25", "Zr30": "F147 1.87, F128 2.02, F117 2.04, F134 2.04, F139 2.05, F109 2.12", "Zr26": "F148 1.87, F118 2.07, F122 2.08, F120 2.08, F125 2.10, F126 2.15, F121 2.20", "Zr22": "8 F at 2.07 to 2.14"}, "gap_eV": {"r²SCAN+rVV10": 5.56, "HSE06-D3(BJ)": 7.06}, "dipole_e_Å": 0.02, "positions_Å": "Zr21 5.99 9.62 17.95; Zr22 8.85 8.41 15.14; Zr26 12.36 7.21 17.04; Zr30 7.30 5.73 17.91; F141 6.92 10.15 19.50; F160 11.33 11.30 18.92"}, {"state": "ZrF(OH)₃", "formula": "ZrH₃O₃F", "bonded_neighbours_Å": {"Zr1": "F2 1.92, O5 1.93, O3 1.93, O7 1.93"}, "bader_charges_e": {"Zr1": 2.69, "F2": -0.72, "O3": -1.27, "O5": -1.27, "O7": -1.27}, "homo_lumo_gap_eV": {"r²SCAN+rVV10": 7.19, "HSE06-D3(BJ)": 7.85}, "positions_Å": "Zr1 8.30 8.00 8.57; F2 9.92 6.99 8.33; O3 6.83 6.76 8.73; H4 6.07 6.36 9.16; O5 8.47 9.07 10.17; H6 8.46 9.86 10.69; O7 8.05 9.13 7.02; H8 7.58 9.46 6.26"}, {"state": "ZrF₄", "formula": "ZrF₄", "bonded_neighbours_Å": {"Zr1": "F5 1.90, F3 1.90, F2 1.90, F4 1.90"}, "bader_charges_e": {"Zr1": 2.75, "F5": -0.69}}]}, "run_times": ["r²SCAN+rVV10 relaxation in our DFT code, with the learned potential PET-MAD choosing the steps, 16 runs (160 to 168 atoms): 61 to 327 s each on 16 vCPUs (AMD EPYC, AMD EPYC 9755, Intel Xeon, Intel Xeon 6975P-C).", "r²SCAN+rVV10 single point in our DFT code, with a search for lower electronic states, 16 runs (160 to 168 atoms): 142 to 462 s each on 16 vCPUs (AMD EPYC, AMD EPYC 9755, Intel Xeon, Intel Xeon 6975P-C).", "search for low forms with the learned potential PET-MAD and D3(BJ), 9 runs (160 to 168 atoms): 2,560 to 4,687 s each on 16 vCPUs (AMD EPYC, Intel Xeon).", "search for low forms with the learned potential PET-MAD and D3(BJ) (165 atoms): 3,458 s on 32 vCPUs (AMD EPYC).", "rev-vdW-DF2 single point in our DFT code, with a search for lower electronic states, 5 runs (160 to 168 atoms): 96 to 190 s each on 16 vCPUs (AMD EPYC, AMD EPYC 9755).", "RPBE single point in our DFT code, with a search for lower electronic states, 5 runs (160 to 168 atoms): 77 to 164 s each on 16 vCPUs (AMD EPYC, AMD EPYC 9755).", "HSE06-D3(BJ) single point in our DFT code, with a search for lower electronic states, 3 runs (165 to 168 atoms): 23 to 25 s each on one H100.", "ωB97M-V single point in our DFT code, with a search for lower electronic states, 3 runs (165 to 168 atoms): 76 to 81 s each on one H100.", "search for a molecule's low forms with the learned potential OrbMol-v2, 4 runs (2 to 8 atoms): 8 to 25 s each on 8 vCPUs (AMD EPYC, Intel Xeon).", "r²SCAN+rVV10 relaxation of a molecule in our DFT code, with the learned potential OrbMol-v2 choosing the steps, 4 runs (2 to 8 atoms): 12 to 70 s each on 16 vCPUs (AMD EPYC, Intel Xeon).", "r²SCAN+rVV10 single point of a molecule in our DFT code, with a search for lower electronic states, 4 runs (2 to 8 atoms): 32 to 118 s each on 8 vCPUs (AMD EPYC, Intel Xeon).", "rev-vdW-DF2 single point of a molecule in our DFT code, with a search for lower electronic states, 4 runs (2 to 8 atoms): 18 to 36 s each on 8 vCPUs (AMD EPYC).", "RPBE single point of a molecule in our DFT code, with a search for lower electronic states, 4 runs (2 to 8 atoms): 9 to 22 s each on 8 vCPUs (AMD EPYC).", "HSE06-D3(BJ) single point of a molecule in our DFT code, with a search for lower electronic states, 2 runs (2 to 3 atoms): 19 to 20 s each on 8 vCPUs (AMD EPYC).", "ωB97M-V single point of a molecule in our DFT code, with a search for lower electronic states, 2 runs (2 to 3 atoms): 66 s each on 8 vCPUs (AMD EPYC).", "HSE06-D3(BJ) single point in our DFT code, with a search for lower electronic states, 2 runs (160 atoms): 21 to 22 s each on one H200.", "ωB97M-V single point in our DFT code, with a search for lower electronic states, 2 runs (160 atoms): 59 to 61 s each on one H200.", "HSE06-D3(BJ) single point of a molecule in our DFT code, with a search for lower electronic states (8 atoms): 9 s on one H100.", "ωB97M-V single point of a molecule in our DFT code, with a search for lower electronic states (8 atoms): 95 s on 16 vCPUs (AMD EPYC).", "HSE06-D3(BJ) single point of a molecule in our DFT code, with a search for lower electronic states (5 atoms): 12 s on one H200.", "ωB97M-V single point of a molecule in our DFT code, with a search for lower electronic states (5 atoms): 14 s on one H200.", "r²SCAN+rVV10 single point of the bulk crystal in our DFT code, with a search for lower electronic states (30 atoms): 18 s on 16 vCPUs (AMD EPYC).", "rev-vdW-DF2 single point of the bulk crystal in our DFT code, with a search for lower electronic states (30 atoms): 11 s on 16 vCPUs (AMD EPYC).", "RPBE single point of the bulk crystal in our DFT code, with a search for lower electronic states (30 atoms): 10 s on 16 vCPUs (AMD EPYC).", "HSE06-D3(BJ) single point of the bulk crystal in our DFT code, with a search for lower electronic states (30 atoms): 23 s on one H200.", "ωB97M-V single point of the bulk crystal in our DFT code, with a search for lower electronic states (30 atoms): 36 s on one H200."]}